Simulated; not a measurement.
{"formula": "Sc3CuAl", "space_group": "Cmcm", "property": "magnetic moments under pressure", "method": {"name": "r²SCAN, from cells of slightly less and more volume with the shape and atoms relaxed, at 0 K", "program": "dft", "known_error": "In our tests of r²SCAN on three strongly magnetic metals, the net moment's fall with pressure was within 12% of the measured one in two of them, but three times too small in YFe₂, and in 29 crystals whose d ln m/d ln V was 1 or more, another meta-GGA found no magnetic order in half, and typically differed by a factor of two in the rest."}, "notes": ["The remaining notes are on the crystal's structure and ground state.", "r²SCAN can give a metal moments that are too large, or that the real one lacks, and can choose the wrong order."], "caution": "Some of these results are doubtful; see the notes after them.", "values": {"log_moment_slope_with_log_volume": -0.75, "hydrostatic_bulk_modulus_GPa": 75.5}, "structure": {"cell": {"a": 4.723, "b": 17.792, "c": 4.718}, "sites": [["Sc", "4c", 0, 0.061, 0.25], ["Sc", "4c", 0, 0.2493, 0.25], ["Sc", "4c", 0, 0.4361, 0.25], ["Cu", "4c", 0, 0.6583, 0.25], ["Al", "4c", 0, 0.8443, 0.25]], "relaxed_in": "r²SCAN", "starting_structure": "a calculated one from the Alexandria database"}, "ground_state": {"method": "r²SCAN", "program": "dft", "energy_above_hull_meV_per_atom": 74, "magnetic_order": "ferromagnetic", "kind_of_order_is_decided_in_this_method": false}, "notes_on_the_results": {"notes": ["With 2% less and more volume (steps of 0.02 in ln V), and the shape and atoms relaxed, in the same magnetic order, the pressure changes by +1.57 and −1.45 GPa, which is a bulk modulus of 75.5 GPa. Each 1% of volume changes a by 0.32%, b by 0.36% and c by 0.32%.", "The integral of the spin density's size, which is 0.33 μB per atom, changes by +1.60% when squeezed and by −1.42% when stretched, so d ln m/d ln V is −0.75. The net moment changes by +0.033 and −0.030 μB per formula unit.", "Its elastic constants didn't settle whether the structure is mechanically stable, and these results are for it with its symmetry kept.", "The remaining notes are on the crystal's structure and ground state.", "The magnetic order is undecided, since the lowest states are too close to rank with confidence."]}, "run_times": {"this_property": ["r²SCAN relaxation in a fixed cell, 6 runs (10 atoms, 448 k-points, spin-polarised): from 53 s to 4.1 min (both of those: 3 steps) on 16 vCPUs (Intel Xeon), summing to 9.8 min."]}}